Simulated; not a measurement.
{"formula": "CsIrPbH6", "space_group": "P3m1", "property": "band gap", "method": {"name": "HSE06, without phonons or spin–orbit coupling, but for the values that name the coupling", "program": "dft", "known_error": "In our tests on nine compounds of Pd, Pt or Ir without moments, none an oxide, fluoride or chloride, HSE06 missed the measured gap by 0.3 eV on average, either way."}, "notes": ["If this gap lies between the filled and the empty d levels of Ir, excitations within that shell can absorb light far below it.", "HSE06's band edges were sought on its k-mesh, at points where the ground state's bands lie at or near their edges, and where its own levels pointed to a narrower gap. So a place that symmetry doesn't fix is usually taken from those bands, and is only rough.", "The change that spin–orbit coupling makes to the gap is from HSE06 made self-consistent with it.", "Coordinates of k are in the reciprocal axes of the conventional cell."], "structure": {"cell": {"a": 5.155, "c": 6.131}, "sites": [["Cs", "1a", 0, 0, 0], ["Ir", "1b", "1/3", "2/3", 0.4173], ["Pb", "1c", "2/3", "1/3", 0.5354], ["H", "3d", 0.1792, 0.8208, 0.5662], ["H", "3d", 0.4821, 0.5179, 0.2474]], "relaxed_in": "r²SCAN", "starting_structure": "a calculated one from the Alexandria database"}, "values": {"band_gap_eV": 2.93, "gap_type": "indirect", "valence_top_at": "near k = (0.25, 0.25, 0)", "conduction_bottom_at": "L", "least_direct_gap_eV": 3.14, "least_direct_gap_at": "near k = (0.5, 0, 0.29)", "band_gap_with_spin_orbit_eV": 2.74, "least_direct_gap_with_spin_orbit_eV": 2.97}, "ground_state": {"method": "r²SCAN", "program": "dft", "energy_above_hull_meV_per_atom": 0, "band_gap_eV": 2.36, "band_gap_with_spin_orbit_eV": 2.18, "magnetic_order": "none"}, "run_times": {"this_property": ["HSE06 single point with band energies, 2 runs (9 atoms): 16 s (36 k-points, bands at 4 k-points) and 22 s (100 k-points, bands at 6 k-points) on 16 vCPUs (Intel Xeon).", "HSE06+SOC single point with band energies (9 atoms, 36 k-points, bands at 4 k-points): 50 s on 16 vCPUs (AMD EPYC).", "Together these used 23 vCPU-minutes."]}}